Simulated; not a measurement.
{"series": "The resistance of the (22-43) twin boundary in WC type conductors", "what_changes": "the conductor, and with it any crystal structure and the boundary's lowest form, such as which element lies on its plane", "about": "These values are gathered from the members' own records, and the series may have further members that aren't given here. A pair of members is compared in the methods that have both. The methods disagree on it if two put it in opposite orders, each by more than any stated margin, and it's otherwise too close to tell if one is within that margin. Signs are counted likewise. A percentage is null where the mean size is within the margin. Agreement between methods doesn't show that they're right.", "quantities": [{"quantity": "the specific resistance at 300 K, in fΩ m²", "methods_and_checks": [{"for": ["MoP (WC type)"], "about": "Landauer transmission from plane-wave DFT, in r²SCAN, PBEsol and LAK (the meta-GGA of Lebeda, Aschebrock and Kümmel), across one flat, ordered boundary that r²SCAN relaxed from potentials' proposals. The resistance leaves out the perfect crystals' ballistic one. We found no usable measurement of the resistance of a boundary or fault in such a compound. On elemental metals' clean boundaries this method missed its lab check, as in earlier studies, since real polycrystals resisted up to several times as much."}, {"for": ["TaN (WC type)"], "about": "Landauer transmission from plane-wave DFT, in r²SCAN, PBEsol and LDA, across one flat, ordered boundary that r²SCAN relaxed from potentials' proposals. The resistance leaves out the perfect crystals' ballistic one. We found no usable measurement of the resistance of a boundary or fault in such a compound. On elemental metals' clean boundaries this method missed its lab check, as in earlier studies, since real polycrystals resisted up to several times as much."}, {"for": ["WC (WC type)"], "about": "Landauer transmission from plane-wave DFT, in r²SCAN, PBEsol, LAK (the meta-GGA of Lebeda, Aschebrock and Kümmel) and PBEsol+SOC (with spin–orbit coupling), across one flat, ordered boundary that r²SCAN relaxed from potentials' proposals. The resistance leaves out the perfect crystals' ballistic one. We found no usable measurement of the resistance of a boundary or fault in such a compound. On elemental metals' clean boundaries this method missed its lab check, as in earlier studies, since real polycrystals resisted up to several times as much."}], "members": [{"member": "MoP (WC type)", "r²SCAN": 2.23, "PBEsol": 2.21, "LAK": 2.25}, {"member": "TaN (WC type)", "note": "In r²SCAN, PBEsol and LDA: a crystal has few channels. In PBEsol and LDA: the program warned of lost moment.", "r²SCAN": 227.0, "PBEsol": 81.0, "LDA": 67.5}, {"member": "WC (WC type)", "r²SCAN": 8.94, "PBEsol": 7.49, "LAK": 10.2, "PBEsol+SOC": 7.82}], "agreement": {"margin": 0.02, "all methods": {"on_each_member's_sign": {"agree": 3, "disagree": 0}, "on_each_pair's_order": {"agree": 3, "disagree": 0}}, "PBEsol against r²SCAN": {"on_each_member's_sign": {"agree": 3, "disagree": 0}, "on_each_pair's_order": {"agree": 3, "disagree": 0}, "mean_difference": -49.2, "mean_absolute_difference_as_percent_of_the_mean_size": 61.9, "mean_absolute_difference_in_changes_between_members_as_percent_of_their_mean_size": 64.9}, "LAK against r²SCAN": {"on_each_member's_sign": {"agree": 2, "disagree": 0}, "on_each_pair's_order": {"agree": 1, "disagree": 0}, "mean_difference": 0.64, "mean_absolute_difference_as_percent_of_the_mean_size": 11.5, "mean_absolute_difference_in_changes_between_members_as_percent_of_their_mean_size": 18.5}}}]}